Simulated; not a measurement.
{"formula": "RuIn3", "space_group": "P4_2/mnm", "property": "relaxed structure and ground state", "method": {"name": "BLYP", "program": "dft", "in_general": "The crystal is relaxed with density functional theory in a plane-wave PAW code, using BLYP, a GGA functional, with spin. DFT starts from a learned potential's guess (PET-MAD or PET-OMat) where that lies near the starting structure, and from the starting structure too where the guess goes far. A few collinear magnetic orders are tried wherever a moment survives, and the relaxation keeps the starting symmetry unless such an order lowers it. All this is at 0 K, for perfectly ordered crystals, without zero-point energy, spin–orbit coupling, a Hubbard U or long-range dispersion forces."}, "values": {"volume_Å3_per_atom": 24.66, "density_g_per_cm3": 7.5, "formation_energy_eV_per_atom": -0.129, "band_gap_eV": 0.3, "least_direct_gap_eV": 0.52, "magnetic_order": "none"}, "structure": {"cell": {"a": 7.217, "c": 7.576}, "sites": [["Ru", "4f", 0.1584, 0.1584, 0], ["In", "4c", 0, 0.5, 0], ["In", "8j", 0.3452, 0.3452, 0.2643]], "relaxed_in": "BLYP", "starting_structure": "a calculated one from the Materials Project", "before_relaxation": {"space_group": "P4_2/mnm", "cell": {"a": 7.029, "c": 7.314}, "sites": [["Ru", "4f", 0.1559, 0.1559, 0], ["In", "4c", 0, 0.5, 0], ["In", "8j", 0.3447, 0.3447, 0.2635]]}}, "notes_on_the_results": {"notes": ["Relaxed RuIn₃: space group P4_2/mnm, 16 atoms in the primitive cell, 24.66 Å³ per atom, 7.50 g/cm³", "Neighbours: Ru has 8 In (2 at 2.72, 2 at 2.76 and 4 at 2.88 Å) and 1 Ru at 3.23 Å. In1 has 2 Ru at 2.72 Å (180° apart) and 8 In (4 at 3.26 and 4 at 3.39 Å). In2 has 3 Ru (1 at 2.76 and 2 at 2.88 Å) and 5 In (1 at 3.16, 2 at 3.26 and 2 at 3.39 Å).", "Formation energy: −0.129 eV per atom, from hcp Ru (space group P6_3/mmc) and tetragonal In (space group I4/mmm).", "Magnetism: no moments survive from a start with parallel spins.", "Band gap (BLYP): 0.30 eV, indirect, from a point near k = (0.44, 0.43, 0.5) to a point near k = (0.33, 0.33, 0). The least direct gap is 0.52 eV, at a point near k = (0.42, 0.42, 0.5). Here k is in the reciprocal axes of the conventional cell."]}, "run_times": {"this_calculation": ["BLYP single point, 3 runs (16 atoms): from 11 s (36 k-points, spin-polarised) to 16 s (128 k-points) on 4 vCPUs (AMD EPYC), summing to 39 s.", "BLYP relaxation (16 atoms, 48 k-points, 6 steps): 16 s on 4 vCPUs (AMD EPYC).", "BLYP single point with band energies, 4 runs (16 atoms, 54 k-points): from 8 s (bands at 13 k-points) to 16 s (bands at 44 k-points) on 4 vCPUs (AMD EPYC), summing to 47 s.", "Together these used 6.8 vCPU-minutes."]}}